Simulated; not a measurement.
{"title": "First ligand exchange, on α-cristobalite SiO₂(101) with 4.9 single silanols per nm²: Ta(NMe₂)₅ binds at O–H and loses NMe₂ as HNMe₂", "sort": "first ligand exchange", "process": "Steps of this sort occur in a precursor's half-cycle of atomic layer deposition. These molecules and this surface are one of many combinations that were calculated for comparison, and need not be a working process.", "equation": "O–H* + Ta(NMe₂)₅ → O–Ta(NMe₂)₄* + HNMe₂", "notation": "A star marks what is bound to the surface. NMe₂ is dimethylamido.", "surface": "α-cristobalite SiO₂(101) with 4.9 single silanols per nm²", "molecules": ["Ta(NMe₂)₅, pentakis(dimethylamido)tantalum (PDMAT)", "HNMe₂, dimethylamine"], "series": [{"series": "on several surfaces: Ta(NMe₂)₅ binds at X–H and loses NMe₂ as HNMe₂", "what_changes": "the surface", "here": "α-cristobalite SiO₂(101) with 4.9 single silanols per nm²"}, {"series": "on α-cristobalite SiO₂(101) with 4.9 single silanols per nm²: M(NMe₂)₅ binds at O–H and loses NMe₂ as HNMe₂", "what_changes": "the central atom M", "here": "Ta"}, {"series": "on α-cristobalite SiO₂(101) with 4.9 single silanols per nm²: TaL₅ binds at O–H and loses L as HL", "what_changes": "the ligand L", "here": "NMe₂"}, {"series": "on α-cristobalite SiO₂(101) with 4.9 single silanols per nm²: a precursor of Ta binds at O–H and loses NMe₂ as HNMe₂", "what_changes": "the rest of the precursor", "here": "Ta(NMe₂)₅"}, {"series": "on α-cristobalite SiO₂(101) with 4.9 single silanols per nm²: Ta(NMe₂)₅ loses one NMe₂ after another, the first as it arrives from the gas", "what_changes": "the number of ligands already lost", "here": 0}], "method": {"slab": "The slab was cut from the bulk crystal, with two sheets of tetrahedra. Its lowest layers are held at the bulk's places, and their cut bonds are capped with H. Its top was annealed with the learned potential PET-MAD-S 1.6, and r²SCAN+rVV10 then chose among several forms. The cell has r²SCAN+rVV10's own lattice constants. For this record DFT relaxed all but the 40 held atoms of the slab's 112 (Si₃₂H₁₆O₆₄), in a periodic cell of 12.86 by 12.86 Å at 99° (1.63 nm²) that is 27.5 Å high.", "dft": "Plane-wave PAW DFT in our DFT code, with a cutoff of 540 eV (around which the plane waves fade out), the Γ point alone, Gaussian smearing of 0.01 eV and a dipole correction. Each gas is one molecule in a box, at the same cutoff. Structures were converged on r²SCAN+rVV10's own forces, to 0.03 eV/Å unless a doubt says otherwise, by our optimiser, in which a learned potential only chooses the next point. Each energy is then a single point with a search for lower electronic states, magnetic ones included. The values in HSE06-D3(BJ), rev-vdW-DF2, RPBE and ωB97M-V are such single points on r²SCAN+rVV10's structures, and not those methods' own minima or saddles. RPBE has no dispersion term, so can put a state that dispersion binds, as it does a large adsorbed molecule, far too high.", "search": "Paths were searched with the potential PET-MAD (PET-MAD-S 1.6, learned from r²SCAN without spin), with D3(BJ) added. From 16 choices of reacting atoms it relaxed 224 poses with the bonds half made, tried to climb from 32 of them to saddles, and drove the bonds from 20 other starts, and found 49 paths, repeats included. The choices were of these sorts: at an OH bonded to one Si, with that group's own hydrogen; at an OH bonded to one Si, with the proton of a neighbour, an OH bonded to one Si; at an OH bonded to one Si, with that group's own hydrogen, from a start that also touches an OH bonded to one Si. A second learned potential made 167 further searches for saddles and relaxed 200 poses of the adsorbed gas. The path that is given began as the second potential's proposal. 8 of the lowest paths were then tried in DFT. The record gives one that runs downhill from the gas if there is one, and otherwise the lowest, preferring those without side reactions. Each saddle has a negative curvature in DFT, and was followed down on both sides. A lower path, or another reaction altogether, may exist. Any barrier between the gas and the path's start wasn't searched for in DFT.", "zero_point_terms": "They are harmonic, from the vibrations of 17 atoms at and around the reacting bonds, with all the others held. Each is for r²SCAN+rVV10's own states, and needn't suit a method whose value is between others. None is given for a value whose free molecule isn't wholly among those atoms.", "warnings": "The optimiser's points go through the program's interface for dynamics, which can warn of a trajectory's energy whenever the search jumps to an unrelated structure. A real change of electronic state at a given structure shows against its single point, and is then listed as a doubt."}, "known_errors": ["This sort of step missed our check against measurements. Against 4 measured apparent activation energies, of silanes with silica's OH and of water with Al–CH₃, with zero-point terms added, r²SCAN+rVV10 was off by 0.27 eV on average (31% of their mean size), and too low in 2. On the same structures the error was 0.26 eV (30%) in HSE06-D3(BJ), 0.28 eV (33%) in rev-vdW-DF2, 0.48 eV (56%) in RPBE. Of 5 differences over 0.3 eV between those cases, r²SCAN+rVV10 had the right sign in 3, and was off by 0.45 eV (55%) on average. One reference was measured in supercritical CO₂, and one is our slope through two measured rates. No barrier of a metal precursor, or on a nitride, was checked. As a rough test of energies, one molecule's ligand exchanges in r²SCAN+rVV10 released this share of a whole cycle's measured heat, which includes the film's condensation: 72% for Al₂O₃.", "In 97 random steps of this kind, searched with one potential, a second search with twice the tries found a path more than 0.1 eV lower, or one with no barrier, in 16, where barriers averaged 0.9 eV. Three slower ones hadn't ended, and neither search can find a mechanism that wasn't among its routes.", "On our structures, mostly of non-metals, VASP's single points repeated 133 of r²SCAN+rVV10's barriers to 0.008 eV on average (1% of their mean size), and 159 reaction energies to 0.012 eV (1%). A finer k-mesh moved such values by under 0.01 eV on average (under 1%), and by 0.17 eV at most.", "Energies are electronic ones, extrapolated to no smearing, with no zero-point, thermal or entropy terms and no spin–orbit coupling. They hold for this slab and coverage, and the slab's size wasn't varied for this case."], "doubts": ["Some of these results are doubtful; see the notes after them."], "reacting_bonds": {"site_and_mechanism": "at an OH bonded to one Si, with that group's own hydrogen", "bonds_to_form": ["H102–N115", "Ta113–O98"], "bonds_to_break": ["O98–H102"], "bonds_free_to_break_or_stay": ["Ta113–N115"]}, "outcome": "Two saddles were found on the path. The path's largest rise is from the path's end to the products apart.", "values": [{"quantity": "barrier", "definition": "The energy of saddle 2 less that of intermediate 1. It's the path's largest rise from a minimum to a later saddle. In ωB97M-V, another of the path's saddles or minima gives a larger value, which is the one given.", "eV": null}, {"quantity": "saddle's energy from the gas", "definition": "The energy of saddle 1 less that of the reactants apart. It's negative where the saddle lies below the gas's level. In RPBE, another of the path's saddles or minima gives a larger value, which is the one given.", "eV": {"r²SCAN+rVV10": -0.86, "HSE06-D3(BJ)": -0.85, "rev-vdW-DF2": -0.73, "RPBE": 0.98, "ωB97M-V": -0.82}, "agreement": "The slab's 4 methods with dispersion agree on the sign, and span 0.13 eV, or 15% of r²SCAN+rVV10's value. RPBE, without dispersion, has the opposite sign to r²SCAN+rVV10."}, {"quantity": "reverse barrier", "definition": "The energy of saddle 1 less that of the path's end. It's the largest such rise on the way back from the path's end. In RPBE, another of the path's saddles or minima gives a larger value, which is the one given.", "eV": {"r²SCAN+rVV10": 1.08, "HSE06-D3(BJ)": 1.02, "rev-vdW-DF2": 0.9, "RPBE": 0.45, "ωB97M-V": 1.24}, "agreement": "The slab's 4 methods with dispersion span 0.34 eV, or 31% of r²SCAN+rVV10's value.", "zero_point_term_to_add_eV": {"r²SCAN+rVV10": -0.16}}, {"quantity": "largest rise", "definition": "Each method's own largest rise from one state to a later one, between the reactants and the products, among the states that it calculated. In r²SCAN+rVV10 it's from the path's end to the products apart.", "eV": {"r²SCAN+rVV10": 0.76, "HSE06-D3(BJ)": 0.6, "rev-vdW-DF2": 0.62, "RPBE": 0.98, "ωB97M-V": 0.84}, "agreement": "The slab's 4 methods with dispersion span 0.24 eV, or 32% of r²SCAN+rVV10's value.", "zero_point_term_to_add_eV": {"r²SCAN+rVV10": -0.11}}, {"quantity": "adsorption energy", "definition": "The energy of the adsorbed complex less that of the reactants apart. It's negative where the gas binds, before it reacts. Only places near the reacting sites were searched.", "eV": {"r²SCAN+rVV10": -0.93, "HSE06-D3(BJ)": -0.96, "rev-vdW-DF2": -0.79, "RPBE": 0.43, "ωB97M-V": -0.95}, "agreement": "The slab's 4 methods with dispersion agree on the sign, and span 0.17 eV, or 18% of r²SCAN+rVV10's value. RPBE, without dispersion, has the opposite sign to r²SCAN+rVV10."}, {"quantity": "reaction energy", "definition": "The energy of the products apart less that of the reactants apart. It's negative where the step releases energy. The surface after was relaxed from this path's end, and may not be in its lowest form.", "eV": {"r²SCAN+rVV10": -1.19, "HSE06-D3(BJ)": -1.27, "rev-vdW-DF2": -1.02, "RPBE": 0.01, "ωB97M-V": -1.22}, "agreement": "The slab's 4 methods with dispersion agree on the sign, and span 0.25 eV, or 21% of r²SCAN+rVV10's value."}, {"quantity": "reaction energy to the lowest product found", "definition": "The same equation's energy, to the lowest product of a separate search over sites and conformers, which a learned potential proposed and DFT relaxed. No path to that product was calculated. This case's series take this value. Its route or site, before it relaxed: at an OH bonded to one Si, with that group's own hydrogen. In it O105 is bonded to Si81 and Ta113; Ta113 is bonded to N142, N133, O105, N151 and N124.", "eV": {"r²SCAN+rVV10": -1.55, "HSE06-D3(BJ)": -1.66, "rev-vdW-DF2": -1.42, "RPBE": -0.58, "ωB97M-V": -1.59}, "agreement": "The slab's 4 methods with dispersion agree on the sign, and span 0.24 eV, or 15% of r²SCAN+rVV10's value. RPBE, without dispersion, has the same sign as r²SCAN+rVV10."}, {"quantity": "reaction energy before anything leaves", "definition": "The energy of the path's end less that of the reactants apart.", "eV": {"r²SCAN+rVV10": -1.94, "HSE06-D3(BJ)": -1.87, "rev-vdW-DF2": -1.64, "RPBE": 0.53, "ωB97M-V": -2.05}, "agreement": "The slab's 4 methods with dispersion agree on the sign, and span 0.41 eV, or 21% of r²SCAN+rVV10's value. RPBE, without dispersion, has the opposite sign to r²SCAN+rVV10."}, {"quantity": "desorption energy of what leaves", "definition": "The energy of the products apart less that of the path's end. It includes the surface's relaxation afterwards, and no barrier to it was searched for.", "eV": {"r²SCAN+rVV10": 0.76, "HSE06-D3(BJ)": 0.6, "rev-vdW-DF2": 0.62, "RPBE": -0.52, "ωB97M-V": 0.84}, "agreement": "The slab's 4 methods with dispersion agree on the sign, and span 0.24 eV, or 32% of r²SCAN+rVV10's value. RPBE, without dispersion, has the opposite sign to r²SCAN+rVV10.", "zero_point_term_to_add_eV": {"r²SCAN+rVV10": -0.11}}], "rate_constants": {"about": "log₁₀ of rates in s⁻¹ over one saddle at one site, by harmonic transition-state theory. Each takes its method's energies, and r²SCAN+rVV10's quantum vibrations of the atoms that the zero-point terms cover, with those under 50 cm⁻¹ raised to that. The spread is that of the methods with dispersion. It isn't the whole error, since tunnelling, other paths, anharmonic motion and the other atoms' entropy are left out. None is given where a barrier is too low for the theory, or from a molecule that the method binds by under 3kT. They haven't been checked against measurements, and aren't rates of growth or etching.", "tables": [{"of": "Backwards from the path's end over saddle 1. The molecule can desorb instead, so this doesn't rank gases by how readily they react. In RPBE another saddle or minimum gives a larger rise, so there the step is probably slower.", "rates": [{"celsius": 100, "log10_per_second": {"r²SCAN+rVV10": 0.1, "HSE06-D3(BJ)": 0.9, "rev-vdW-DF2": 2.5, "RPBE": null, "ωB97M-V": -2.0}, "spread_in_decades": 4.5}, {"celsius": 200, "log10_per_second": {"r²SCAN+rVV10": 2.8, "HSE06-D3(BJ)": 3.4, "rev-vdW-DF2": 4.6, "RPBE": null, "ωB97M-V": 1.1}, "spread_in_decades": 3.5}, {"celsius": 300, "log10_per_second": {"r²SCAN+rVV10": 4.5, "HSE06-D3(BJ)": 5.0, "rev-vdW-DF2": 6.1, "RPBE": null, "ωB97M-V": 3.1}, "spread_in_decades": 3.0}, {"celsius": 400, "log10_per_second": {"r²SCAN+rVV10": 5.7, "HSE06-D3(BJ)": 6.2, "rev-vdW-DF2": 7.1, "RPBE": null, "ωB97M-V": 4.6}, "spread_in_decades": 2.5}]}]}, "notes": ["Where two minima follow each other on the path, the saddle between them wasn't located. They can differ in conformation or in bonding."], "states": {"about": "All of these are r²SCAN+rVV10's, unless a key names another method. An atom's number is its place in the cell, and a bonded neighbour is any atom within about 1.3 times the sum of the covalent radii, which at a saddle can be a mere contact. Energies count from the surface before the step, with any arriving gas far away. An imaginary wavenumber is from DFT's curvature along a direction that the optimiser's model gave, so its size is a lower limit. Stiff vibrations are the harmonic ones above 1300 cm⁻¹, of the atoms around the reacting bonds alone. A slab's gap and edges are those of the whole thin slab at its k-points, surface states and underside included, so they aren't the material's own. Where a molecule has no bound empty level, its LUMO is a state of its box. The dipole is the whole cell's, and is positive where its positive end is on top.", "in_order": [{"state": "the surface before the step", "is": "a minimum", "lengths_Å": {"O98–H102": 0.97}, "stiff_vibrations_per_cm": [3731], "bonded_neighbours_Å": {"O98": "H102 0.97, Si74 1.63", "H102": "O98 0.97"}, "bader_charges_e": {"O98": -1.46, "H102": 0.62}, "gap_eV": {"r²SCAN+rVV10": 6.72, "HSE06-D3(BJ)": 7.77}, "band_edges_from_the_vacuum_eV": {"r²SCAN+rVV10": {"highest_filled": -8.31, "lowest_empty": -1.59}, "HSE06-D3(BJ)": {"highest_filled": -9.17, "lowest_empty": -1.4}}, "dipole_e_Å": -0.08}, {"state": "the arriving gas", "is": "a molecule of TaC₁₀H₃₀N₅", "lengths_Å": {"Ta113–N115": 2.03}, "bonded_neighbours_Å": {"Ta113": "N142 1.98, N151 2.03, N115 2.03, N124 2.04, N133 2.04", "N115": "C116 1.44, C114 1.45, Ta113 2.03"}, "bader_charges_e": {"Ta113": 2.64, "N115": -1.22}, "homo_lumo_gap_eV": {"r²SCAN+rVV10": 3.62, "HSE06-D3(BJ)": 4.46}}, {"state": "the adsorbed complex", "is": "a minimum off the path, the lowest that was found with the gas whole, which may lie at another site", "energy_eV": -0.93, "lengths_Å": {"Ta113–N115": 2.03, "N124–H102": 1.84, "Ta113–H102": 3.03}, "bonded_neighbours_Å": {"H102": "O98 1.00", "Ta113": "N142 1.96, N115 2.03, N133 2.03, N151 2.04, N124 2.10", "N115": "C116 1.45, C114 1.45, Ta113 2.03", "N124": "C123 1.46, C125 1.46, Ta113 2.10"}, "bader_charges_e": {"H102": 0.62, "Ta113": 2.63, "N115": -1.21, "N124": -1.23, "sum over the atoms from the gas": 0.08}, "gap_eV": {"r²SCAN+rVV10": 3.5, "HSE06-D3(BJ)": 4.27}, "dipole_e_Å": 0.26}, {"state": "the path's start", "is": "a minimum", "energy_eV": -0.88, "lengths_Å": {"H102–N115": 1.65, "Ta113–O98": 3.97, "O98–H102": 1.03, "Ta113–N115": 2.1}}, {"state": "saddle 1", "is": "a saddle", "energy_eV": -0.86, "lengths_Å": {"H102–N115": 1.4, "Ta113–O98": 3.91, "O98–H102": 1.14, "Ta113–N115": 2.14}, "angles_deg": {"O98–H102–N115": 173, "Ta113–N115–H102": 111, "H102–O98–Ta113": 27, "N115–Ta113–O98": 36}, "imaginary_wavenumber_per_cm": 350, "bonded_neighbours_Å": {"O98": "H102 1.14, Si74 1.60", "H102": "O98 1.14", "Ta113": "N151 1.97, N142 1.99, N133 2.04, N124 2.05, N115 2.14", "N115": "C116 1.47, C114 1.47, Ta113 2.14"}, "bader_charges_e": {"O98": -1.54, "H102": 0.59, "Ta113": 2.63, "N115": -1.22}, "gap_eV": {"r²SCAN+rVV10": 3.48, "HSE06-D3(BJ)": 4.39}, "dipole_e_Å": 0.74}, {"state": "intermediate 1", "is": "a minimum", "energy_eV": -1.09, "lengths_Å": {"H102–N115": 1.06, "Ta113–O98": 4.08, "O98–H102": 1.71, "Ta113–N115": 2.23}, "bonded_neighbours_Å": {"O98": "Si74 1.59", "H102": "N115 1.06", "Ta113": "N151 1.95, N142 1.99, N133 2.02, N124 2.03, N115 2.23", "N115": "H102 1.06, C116 1.48, C114 1.48, Ta113 2.23"}, "bader_charges_e": {"O98": -1.59, "H102": 0.49, "Ta113": 2.61, "N115": -1.18}, "gap_eV": {"r²SCAN+rVV10": 3.6, "HSE06-D3(BJ)": 4.52}, "dipole_e_Å": 1.28}, {"state": "intermediate 2", "is": "a minimum", "energy_eV": -1.02, "lengths_Å": {"H102–N115": 1.06, "Ta113–O98": 3.84, "O98–H102": 1.69, "Ta113–N115": 2.25}}, {"state": "saddle 2", "is": "a saddle", "energy_eV": -0.92, "lengths_Å": {"H102–N115": 1.03, "Ta113–O98": 3.06, "O98–H102": 1.84, "Ta113–N115": 2.29}, "angles_deg": {"O98–H102–N115": 140, "Ta113–N115–H102": 92, "H102–O98–Ta113": 56, "N115–Ta113–O98": 59}, "imaginary_wavenumber_per_cm": 51, "bonded_neighbours_Å": {"O98": "Si74 1.58", "H102": "N115 1.03", "Ta113": "N142 1.97, N151 1.98, N133 2.02, N124 2.04, N115 2.29", "N115": "H102 1.03, C114 1.47, C116 1.48, Ta113 2.29"}, "bader_charges_e": {"O98": -1.6, "H102": 0.44, "Ta113": 2.64, "N115": -1.16}, "gap_eV": {"r²SCAN+rVV10": 3.24, "HSE06-D3(BJ)": 4.16}, "dipole_e_Å": 1.06}, {"state": "the path's end", "is": "a minimum", "energy_eV": -1.94, "lengths_Å": {"H102–N115": 1.02, "Ta113–O98": 2.05, "O98–H102": 2.45, "Ta113–N115": 2.53}, "bonded_neighbours_Å": {"O98": "Si74 1.60, Ta113 2.05", "H102": "N115 1.02", "Ta113": "N151 1.99, N142 2.03, N133 2.04, N124 2.12, N115 2.53, O98 2.05", "N115": "H102 1.02, C114 1.47, C116 1.48, Ta113 2.53"}, "bader_charges_e": {"O98": -1.54, "H102": 0.4, "Ta113": 2.75, "N115": -1.09}, "gap_eV": {"r²SCAN+rVV10": 2.93, "HSE06-D3(BJ)": 3.84}, "dipole_e_Å": 0.45}, {"state": "the surface after the step", "is": "a minimum", "lengths_Å": {"Ta113–O98": 2.03}, "bonded_neighbours_Å": {"O98": "Si74 1.60, Ta113 2.03", "Ta113": "N151 1.96, N133 2.00, N142 2.02, N124 2.07, O98 2.03"}, "bader_charges_e": {"O98": -1.53, "Ta113": 2.69}, "gap_eV": {"r²SCAN+rVV10": 3.42, "HSE06-D3(BJ)": 4.35}, "band_edges_from_the_vacuum_eV": {"r²SCAN+rVV10": {"highest_filled": -4.81, "lowest_empty": -1.39}, "HSE06-D3(BJ)": {"highest_filled": -5.4, "lowest_empty": -1.05}}, "dipole_e_Å": 0.54}, {"state": "the leaving gas", "is": "a molecule of C₂H₇N", "lengths_Å": {"H102–N115": 1.01}, "bonded_neighbours_Å": {"H102": "N115 1.01", "N115": "H102 1.01, C116 1.45, C114 1.45"}, "bader_charges_e": {"H102": 0.34, "N115": -1.03}, "homo_lumo_gap_eV": {"r²SCAN+rVV10": 5.15, "HSE06-D3(BJ)": 5.6}}]}, "structures": {"about": "Positions in Å of the reacting groups and the atoms that hold them, with the vacuum along +z. The slab is periodic in its plane, so two bonded atoms may be printed a cell apart. The minima and saddles are r²SCAN+rVV10's.", "the path's start": "Si74 1.23 10.63 12.45; O98 1.53 11.27 13.90; H102 1.47 10.76 14.79; Ta113 -0.12 10.35 17.40; C114 2.78 9.72 16.79; N115 1.47 9.80 16.13; C116 1.30 8.58 15.33; H117 3.58 9.69 16.04; H118 2.95 10.58 17.44; H119 2.87 8.81 17.39; H120 0.39 8.64 14.72; H121 1.24 7.68 15.94; H122 2.15 8.47 14.65; C123 0.11 13.17 18.25; N124 0.79 12.19 17.40; C125 1.96 12.81 16.83; H126 0.77 13.52 19.06; H127 -0.79 12.75 18.70; H128 -0.18 14.06 17.67; H129 2.39 12.21 16.04; H130 2.74 12.98 17.59; H131 1.72 13.80 16.42; C132 -1.79 7.94 16.31; N133 -0.87 8.45 17.32; C134 -0.40 7.34 18.13; H135 -2.11 8.72 15.63; H136 -2.68 7.50 16.78; H137 -1.31 7.14 15.72; H138 -1.23 6.85 18.66; H139 0.33 7.68 18.87; H140 0.07 6.56 17.51; C141 1.13 10.72 20.16; N142 0.03 10.20 19.38; C143 -0.99 9.64 20.25; H144 1.88 11.19 19.52; H145 1.63 9.91 20.72; H146 0.78 11.46 20.90; H147 -1.40 10.41 20.91; H148 -1.80 9.21 19.67; H149 -0.57 8.85 20.89; C150 -3.14 10.69 17.12; N151 -1.81 11.05 16.66; C152 -1.88 12.11 15.66; H153 -3.09 9.90 17.87; H154 -3.64 11.56 17.57; H155 -3.77 10.34 16.29; H156 -2.55 11.81 14.84; H157 -2.29 13.03 16.10; H158 -0.90 12.32 15.25", "saddle 1": "Si74 1.25 10.66 12.48; O98 1.58 11.28 13.92; H102 1.52 10.72 14.92; Ta113 -0.12 10.45 17.35; C114 2.77 9.81 16.75; N115 1.48 9.89 16.04; C116 1.31 8.63 15.30; H117 3.60 9.72 16.03; H118 2.94 10.69 17.37; H119 2.81 8.92 17.39; H120 0.41 8.67 14.68; H121 1.24 7.77 15.96; H122 2.17 8.49 14.64; C123 0.06 13.29 18.06; N124 0.77 12.29 17.27; C125 1.98 12.90 16.76; H126 0.68 13.67 18.89; H127 -0.86 12.88 18.49; H128 -0.22 14.16 17.44; H129 2.43 12.31 15.97; H130 2.73 13.04 17.55; H131 1.77 13.90 16.36; C132 -1.68 7.93 16.37; N133 -0.78 8.52 17.36; C134 -0.26 7.46 18.20; H135 -2.04 8.68 15.67; H136 -2.55 7.48 16.86; H137 -1.18 7.14 15.80; H138 -1.07 6.96 18.75; H139 0.45 7.86 18.93; H140 0.25 6.69 17.61; C141 1.14 10.96 20.09; N142 0.05 10.38 19.33; C143 -0.94 9.81 20.23; H144 1.86 11.45 19.43; H145 1.67 10.19 20.66; H146 0.77 11.71 20.81; H147 -1.39 10.60 20.86; H148 -1.74 9.32 19.67; H149 -0.49 9.07 20.90; C150 -3.16 10.67 17.12; N151 -1.85 11.07 16.63; C152 -1.97 12.11 15.62; H153 -3.07 9.89 17.88; H154 -3.68 11.53 17.56; H155 -3.78 10.28 16.31; H156 -2.63 11.77 14.82; H157 -2.40 13.02 16.05; H158 -0.99 12.35 15.19", "saddle 2": "Si74 1.17 10.70 12.65; O98 1.35 11.28 14.11; H102 2.48 10.75 15.47; Ta113 0.42 10.64 16.95; C114 3.64 10.36 17.18; N115 2.52 10.09 16.26; C116 2.74 8.77 15.63; H117 4.59 10.33 16.64; H118 3.53 11.34 17.64; H119 3.64 9.60 17.95; H120 1.94 8.57 14.92; H121 2.75 8.00 16.39; H122 3.70 8.75 15.11; C123 0.54 13.38 18.02; N124 1.27 12.49 17.12; C125 2.39 13.23 16.56; H126 1.19 13.73 18.83; H127 -0.32 12.88 18.47; H128 0.18 14.26 17.48; H129 2.88 12.68 15.76; H130 3.14 13.46 17.33; H131 2.05 14.18 16.15; C132 -0.99 8.63 15.14; N133 -0.21 8.82 16.36; C134 0.19 7.52 16.87; H135 -1.40 9.58 14.79; H136 -1.81 7.93 15.31; H137 -0.36 8.23 14.34; H138 -0.70 6.96 17.18; H139 0.85 7.62 17.73; H140 0.69 6.92 16.11; C141 1.27 10.76 19.86; N142 0.42 10.14 18.86; C143 -0.54 9.25 19.50; H144 1.98 11.45 19.40; H145 1.84 9.99 20.40; H146 0.67 11.31 20.60; H147 -1.19 9.82 20.18; H148 -1.16 8.74 18.77; H149 -0.02 8.50 20.10; C150 -2.63 10.75 16.88; N151 -1.37 11.39 16.53; C152 -1.62 12.56 15.71; H153 -2.46 9.82 17.42; H154 -3.23 11.42 17.51; H155 -3.22 10.52 15.98; H156 -2.19 12.29 14.82; H157 -2.22 13.30 16.26; H158 -0.68 13.02 15.40", "the path's end": "Si74 1.11 10.63 12.62; O98 1.04 11.16 14.13; H102 3.16 10.74 15.27; Ta113 0.58 11.45 16.11; C114 3.89 10.45 17.11; N115 2.82 10.29 16.11; C116 2.70 8.85 15.80; H117 4.83 9.99 16.76; H118 4.08 11.51 17.30; H119 3.60 9.97 18.04; H120 1.99 8.71 15.00; H121 2.35 8.32 16.68; H122 3.67 8.43 15.50; C123 1.79 14.19 17.20; N124 1.79 13.19 16.14; C125 3.02 13.33 15.38; H126 2.73 14.16 17.77; H127 0.97 14.04 17.89; H128 1.71 15.20 16.77; H129 2.99 12.70 14.50; H130 3.91 13.08 15.97; H131 3.17 14.37 15.05; C132 -0.71 8.79 15.16; N133 -0.15 9.55 16.27; C134 -0.12 8.68 17.43; H135 -0.78 9.37 14.25; H136 -1.73 8.45 15.41; H137 -0.12 7.89 14.96; H138 -1.14 8.50 17.81; H139 0.47 9.12 18.23; H140 0.30 7.70 17.18; C141 1.63 11.72 19.07; N142 0.53 11.57 18.13; C143 -0.70 11.38 18.89; H144 2.54 12.02 18.56; H145 1.83 10.78 19.61; H146 1.39 12.48 19.83; H147 -0.92 12.27 19.50; H148 -1.54 11.19 18.23; H149 -0.62 10.53 19.58; C150 -2.46 11.68 15.69; N151 -1.20 12.34 15.96; C152 -1.45 13.66 16.53; H153 -2.31 10.68 15.29; H154 -3.06 11.59 16.61; H155 -3.05 12.25 14.97; H156 -2.32 14.12 16.05; H157 -1.66 13.59 17.61; H158 -0.60 14.33 16.39"}, "notes_on_the_results": {"doubts": ["Another proposed path, which might be lower, came to nothing in DFT. The path has a hump, at which no saddle was found.", "At saddle 2 none of the step's own bonds is clearly forming or breaking: each is either well beyond a bond's length or little changed by the unstable mode, in which H109 moves most. So it's either a very loose saddle or that of another motion on the way, such as a group's turning. Values that rest on it are this path's, and a better path may lie lower.", "The barrier counts from intermediate 1, in which a bond has already changed, and which lies 0.16 eV below the whole adsorbed gas."]}, "run_times": ["search for the step's paths with the learned potential PET-MAD and D3(BJ) (158 atoms): 5,333 s on 16 vCPUs (Intel Xeon).", "first guesses at the step's saddles with the learned potential PET-MAD and D3(BJ) (158 atoms): 582 s on 16 vCPUs (Intel Xeon).", "searches for saddles and their ends with a learned potential, and not DFT, 3 runs (158 atoms): 22 to 261 s each on one shared H100.", "turning groups about their bonds, with no energies: 4 s on 4 vCPUs (AMD EPYC).", "relaxations with a learned potential, and not DFT, 2 runs (148 to 158 atoms): 44 to 64 s each on one shared H100.", "checks of the proposed structures with the learned potential PET-MAD and D3(BJ), 2 runs (158 atoms): 68 to 853 s each on 8 vCPUs (AMD EPYC).", "r²SCAN+rVV10 relaxation in our DFT code, with the learned potential PET-MAD choosing the steps, 10 runs (112 to 158 atoms): 40 to 156 s each on 16 vCPUs (AMD EPYC).", "r²SCAN+rVV10 single point in our DFT code, with a search for lower electronic states, 16 runs (112 to 158 atoms): 43 to 154 s each on 16 vCPUs (AMD EPYC, Intel Xeon).", "r²SCAN+rVV10 relaxation of a molecule in our DFT code, with the learned potential PET-MAD choosing the steps (46 atoms): 52 s on 16 vCPUs (AMD EPYC).", "r²SCAN+rVV10 single point of a molecule in our DFT code, with a search for lower electronic states (46 atoms): 48 s on 16 vCPUs (AMD EPYC).", "r²SCAN+rVV10 search for saddles and their ends in our DFT code, with the learned potential PET-MAD choosing the steps (158 atoms): 9,146 s on 16 vCPUs (Intel Xeon).", "search for the lowest product with the learned potential PET-MAD and D3(BJ) (158 atoms): 850 s on 16 vCPUs (AMD EPYC).", "r²SCAN+rVV10 relaxation of a molecule in our DFT code, with the learned potential PET-MAD choosing the steps, 2 runs (10 atoms): 17 to 45 s each on 8 vCPUs (AMD EPYC).", "r²SCAN+rVV10 single point of a molecule in our DFT code, with a search for lower electronic states, 2 runs (10 atoms): 19 to 42 s each on 8 vCPUs (AMD EPYC).", "rev-vdW-DF2 single point in our DFT code, with a search for lower electronic states, 2 runs (112 to 148 atoms): 34 to 82 s each on 16 vCPUs (AMD EPYC).", "RPBE single point in our DFT code, with a search for lower electronic states, 2 runs (112 to 148 atoms): 29 to 47 s each on 16 vCPUs (AMD EPYC).", "HSE06-D3(BJ) single point in our DFT code, with a search for lower electronic states, 2 runs (112 to 148 atoms): 18 s each on one H200.", "ωB97M-V single point in our DFT code, with a search for lower electronic states, 2 runs (112 to 148 atoms): 28 to 29 s each on one H200.", "rev-vdW-DF2 single point of a molecule in our DFT code, with a search for lower electronic states (46 atoms): 31 s on 16 vCPUs (AMD EPYC).", "RPBE single point of a molecule in our DFT code, with a search for lower electronic states (46 atoms): 21 s on 16 vCPUs (AMD EPYC).", "HSE06-D3(BJ) single point of a molecule in our DFT code, with a search for lower electronic states (46 atoms): 11 s on one H200.", "ωB97M-V single point of a molecule in our DFT code, with a search for lower electronic states (46 atoms): 20 s on one H200.", "rev-vdW-DF2 single point of a molecule in our DFT code, with a search for lower electronic states (10 atoms): 31 s on 8 vCPUs (Intel Xeon).", "RPBE single point of a molecule in our DFT code, with a search for lower electronic states (10 atoms): 19 s on 8 vCPUs (Intel Xeon).", "HSE06-D3(BJ) single point of a molecule in our DFT code, with a search for lower electronic states (10 atoms): 36 s on 8 vCPUs (Intel Xeon).", "ωB97M-V single point of a molecule in our DFT code, with a search for lower electronic states (10 atoms): 91 s on 8 vCPUs (AMD EPYC).", "rev-vdW-DF2 single points on 6 structures in our DFT code, with a search for lower electronic states (158 atoms): 432 s on 16 vCPUs (AMD EPYC).", "RPBE single points on 6 structures in our DFT code, with a search for lower electronic states (158 atoms): 290 s on 16 vCPUs (AMD EPYC).", "HSE06-D3(BJ) single points on 6 structures in our DFT code, with a search for lower electronic states (158 atoms): 90 s on one H200.", "ωB97M-V single points on 6 structures in our DFT code, with a search for lower electronic states (158 atoms): 173 s on one H200.", "r²SCAN+rVV10 force constants by finite differences in our DFT code, 8 runs (46 to 158 atoms): 118 to 1,395 s each on 16 vCPUs (AMD EPYC).", "r²SCAN+rVV10 force constants by finite differences in our DFT code (10 atoms): 317 s on 8 vCPUs (AMD EPYC)."]}